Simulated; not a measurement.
{"formula": "KCuF3", "space_group": "I4/mcm", "property": "orbital make-up of the electronic states", "method": {"name": "r²SCAN+U (U = 3 eV on Cu), with Löwdin's projections of the states", "program": "our DFT code", "known_error": "In our tests on eleven compounds of Cr to Ni, VASP's U, which acts on other orbitals than our DFT code's, gave the d states 1 to 9 points more of the valence edge, in one made the lowest empty state another band's, and moved the d states' centre up by up to 0.4 eV and the anion's p down by up to 0.6 in the five where those were compared, while another choice of orbitals often changes a share by 10 to 60% of itself."}, "notes": ["Our DFT code projects the states on free atoms' orbitals, made orthogonal by Löwdin's method, and our own script averages over energy, so counts and shares are approximate.", "A shell's centre is the mean energy of the middle 80% of its filled states, over all its element's atoms, and its marks are the means around their 10% and 90% points. Its count includes its share of the bonds, so a formally empty shell has one too.", "What a shell has below the lowest energy that is counted, as in the 2s bands of N, O and F, is left out, so its count can be short.", "Energies are from the valence-band top, and states are counted down to −12 eV, or −17 for K 3p. A shell may have gaps between its marks, so its centre is a mean and needn't be a level. Weight in a distant band can pull a mark far out, and the centre too.", "The U lowers the filled states of the shell that it acts on and raises the empty ones, so these figures depend on its size.", "The shares of the highest filled and the lowest empty state are means over any states that are degenerate with them. Those within 0.3 eV can differ, since a flatter band nearby can outweigh that state.", "The rest of the states lies in shells that aren't named, such as most elements' outer s, or in no orbital, as between the atoms. Most metals' empty p shells aren't projected on, so their neighbours' counts and shares take in part of that weight.", "The remaining notes are on the crystal's structure and ground state.", "In our tests on five chlorides and bromides, the gap in r²SCAN with a U was up to 1.5 eV too narrow. We have tested no fluoride, whose gap may be several eV too narrow.", "r²SCAN+U can choose the wrong magnetic order, or give one to a crystal that really has none."], "caution": "The crystal's structure or ground state is in some doubt; see the notes after the results.", "values": {"filled_shells": {"K 3p": {"electrons_per_atom": 6.0, "centre_eV": -10.8, "lower_mark_eV": -10.9, "upper_mark_eV": -10.7}, "Cu 3d": {"electrons_per_atom": 9.1, "centre_eV": -2.82, "lower_mark_eV": -5.1, "upper_mark_eV": -0.9}, "F 2p": {"electrons_per_atom": 5.8, "centre_eV": -2.81, "lower_mark_eV": -4.9, "upper_mark_eV": -1.4}}, "shares_within_0.3_eV_of_the_valence_band_top_percent": {"Cu 3d": 58, "F 2p": 38, "the rest": 4}, "shares_within_0.3_eV_of_the_conduction_band_bottom_percent": {"Cu 3d": 78, "F 2p": 18, "the rest": 4}, "shares_of_the_highest_filled_state_percent": {"F 2p": 55, "Cu 3d": 42, "the rest": 3}, "shares_of_the_lowest_empty_state_percent": {"Cu 3d": 80, "F 2p": 16, "the rest": 4}}, "structure": {"cell": {"a": 5.825, "c": 7.854}, "sites": [["K", "4a", 0, 0, 0.25], ["Cu", "4d", 0, 0.5, 0], ["F", "4b", 0, 0.5, 0.25], ["F", "8h", 0.2287, 0.7287, 0]], "relaxed_in": "r²SCAN+U (U = 3 eV on Cu)", "starting_structure": "a measured one from the Crystallography Open Database"}, "ground_state": {"method": "r²SCAN+U", "program": "our DFT code", "energy_above_hull_meV_per_atom": 0, "magnetic_order": "antiferromagnetic"}, "notes_on_the_results": {"notes": ["The highest energy at which K 3p holds most of the states is −10.65 eV, and the next band begins 4.35 eV above that.", "The remaining notes are on the crystal's structure and ground state.", "The electrons with a U may settle in several states, and this is the lowest that a search found in this cell."]}, "run_times": {"this_property": ["Our DFT code, r²SCAN+U single point with density of states (20 atoms, 100 k-points, 700-point k-mesh for the density of states, spin-polarised): 41 s on 16 vCPUs (AMD EPYC)."]}}